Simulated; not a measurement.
{"formula": "TiFe6Al6", "space_group": "Immm", "property": "orbital make-up of the electronic states", "method": {"name": "r²SCAN, with Löwdin's projections of the states", "program": "our DFT code", "known_error": "In our tests on 61 crystals, our DFT code and VASP agreed within 0.05 eV on a centre and 1 point on a share nine times in ten, but another choice of orbitals often changes a share by 10 to 60% of itself, and typically moves a centre by 0.1 eV, or by 0.3 for an early metal's d and 0.7 for a metal's p."}, "notes": ["Our DFT code projects the states on free atoms' orbitals, made orthogonal by Löwdin's method, and our own script averages over energy, so counts and shares are approximate.", "A shell's centre is the mean energy of the middle 80% of its filled states, over all its element's atoms, and its marks are the means around their 10% and 90% points. Its count includes its share of the bonds, so a formally empty shell has one too.", "Energies are from the Fermi level, and states are counted down to −12 eV, or −17 for Ti 3d and Al 3p. A shell may have gaps between its marks, so its centre is a mean and needn't be a level. Weight in a distant band can pull a mark far out, and the centre too.", "Densities of states are of both spins, and are converged to about 5%, except beside narrow peaks and in dips. Those at the Fermi level are averaged over about 0.1 eV, so beside a steep edge they take in its tail.", "The rest of the states lies in shells that aren't named, such as most elements' outer s, or in no orbital, as between the atoms. Most metals' empty p shells aren't projected on, so their neighbours' counts and shares take in part of that weight.", "The remaining notes are on the crystal's structure and ground state.", "r²SCAN can give a metal moments that are too large, or that the real one lacks, and can choose the wrong order."], "structure": {"cell": {"a": 4.896, "b": 8.423, "c": 8.46}, "sites": [["Ti", "2a", 0, 0, 0], ["Fe", "4h", 0, 0.2584, 0.5], ["Fe", "8k", 0.25, 0.25, 0.25], ["Al", "4g", 0, 0.3275, 0], ["Al", "4i", 0, 0, 0.3402], ["Al", "4j", 0.5, 0, 0.1779]], "relaxed_in": "r²SCAN", "starting_structure": "a calculated one, made by putting other elements into a structure from the Materials Project or the Crystallography Open Database and relaxing it with the learned potential PET-OMat"}, "values": {"filled_shells": {"Ti 3d": {"electrons_per_atom": 2.9, "centre_eV": -1.65, "lower_mark_eV": -4.5, "upper_mark_eV": -0.3}, "Fe 3d": {"electrons_per_atom": 6.8, "centre_eV": -2.48, "lower_mark_eV": -4.4, "upper_mark_eV": -1.0}, "Al 3p": {"electrons_per_atom": 2.4, "centre_eV": -3.6, "lower_mark_eV": -7.5, "upper_mark_eV": -1.0}}, "states_at_the_fermi_level_per_eV_per_atom": 0.36, "mean_states_per_eV_per_atom_in_ranges_from_the_fermi_level": {"−1.5 to 0 eV": 0.73, "−0.3 to 0 eV": 0.42, "0 to 0.3 eV": 0.5, "0 to 1.5 eV": 0.63}, "shares_at_the_fermi_level_percent": {"Fe 3d": 62, "Ti 3d": 16, "Al 3p": 15, "the rest": 7}, "states_at_the_fermi_level_per_eV_per_atom_of_its_element": {"Ti 3d": 0.76, "Fe 3d": 0.49, "Al 3p": 0.12}}, "ground_state": {"method": "r²SCAN", "program": "our DFT code", "energy_above_hull_meV_per_atom": 0, "magnetic_order": "ferromagnetic"}, "notes_on_the_results": {"notes": ["Within 1.5 eV of the Fermi level the density of states, per eV and atom and averaged over about 0.1 eV, is highest (1.23) at −1.30 eV. Within 1.5 eV of the Fermi level it is lowest (0.36) at −0.05 eV."]}, "run_times": {"this_property": ["Our DFT code, r²SCAN single point with density of states (13 atoms, 9×9×9 k-mesh, 16×16×16 k-mesh for the density of states, spin-polarised): 1.9 min on 16 vCPUs (AMD EPYC)."]}}